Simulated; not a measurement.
{"formula": "SrAg2In3", "space_group": "C2/m", "property": "orbital make-up of the electronic states", "method": {"name": "r²SCAN, with Löwdin's projections of the states", "program": "our DFT code", "known_error": "In our tests on 61 crystals, our DFT code and VASP agreed within 0.05 eV on a centre and 1 point on a share nine times in ten, but another choice of orbitals often changes a share by 10 to 60% of itself, and typically moves a centre by 0.1 eV, or by 0.3 for an early metal's d and 0.7 for a metal's p."}, "notes": ["Our DFT code projects the states on free atoms' orbitals, made orthogonal by Löwdin's method, and our own script averages over energy, so counts and shares are approximate.", "A shell's centre is the mean energy of the middle 80% of its filled states, over all its element's atoms, and its marks are the means around their 10% and 90% points. Its count includes its share of the bonds, so a formally empty shell has one too.", "Energies are from the Fermi level, and states are counted down to −12 eV, or −17 for In 5s and In 5p. A shell may have gaps between its marks, so its centre is a mean and needn't be a level. Weight in a distant band can pull a mark far out, and the centre too.", "Densities of states are of both spins, and are converged to about 5%, except beside narrow peaks and in dips. Those at the Fermi level are averaged over about 0.1 eV, so beside a steep edge they take in its tail.", "The rest of the states lies in shells that aren't named, such as most elements' outer s, or in no orbital, as between the atoms. Most metals' empty p shells aren't projected on, so their neighbours' counts and shares take in part of that weight.", "The empty d shell of Sr is projected on for the shares, and not for the counts.", "The d shell of Sr is wide enough to take in part of the neighbours' states, so its weight at the Fermi level can be too high.", "These states are calculated without spin–orbit coupling, which would split In 5p."], "values": {"filled_shells": {"Ag 4d": {"electrons_per_atom": 9.8, "centre_eV": -5.19, "lower_mark_eV": -5.9, "upper_mark_eV": -4.5}, "In 5s": {"electrons_per_atom": 1.3, "centre_eV": -5.47, "lower_mark_eV": -8.3, "upper_mark_eV": -1.5}, "In 5p": {"electrons_per_atom": 2.4, "centre_eV": -2.68, "lower_mark_eV": -6.6, "upper_mark_eV": -0.4}}, "states_at_the_fermi_level_per_eV_per_atom": 0.33, "mean_states_per_eV_per_atom_in_ranges_from_the_fermi_level": {"−1.5 to 0 eV": 0.44, "−0.3 to 0 eV": 0.37, "0 to 0.3 eV": 0.33, "0 to 1.5 eV": 0.31}, "shares_at_the_fermi_level_percent": {"In 5p": 58, "Sr 4d": 19, "In 5s": 9, "Ag 4d": 5, "the rest": 9}, "states_at_the_fermi_level_per_eV_per_atom_of_its_element": {"Sr 4d": 0.38, "Ag 4d": 0.049, "In 5s": 0.06, "In 5p": 0.38}}, "structure": {"cell": {"a": 18.302, "b": 4.568, "c": 11.27, "beta": 106.5}, "sites": [["Sr", "2a", 0, 0, 0], ["Sr", "4i", 0.1571, 0, 0.7023], ["Ag", "4i", 0.2004, 0, 0.1201], ["Ag", "4i", 0.3561, 0, 0.5385], ["Ag", "4i", 0.4723, 0, 0.218], ["In", "2d", 0, 0.5, 0.5], ["In", "4i", 0.0434, 0, 0.3512], ["In", "4i", 0.2129, 0, 0.3767], ["In", "4i", 0.3308, 0, 0.04], ["In", "4i", 0.3753, 0, 0.8035]], "relaxed_in": "r²SCAN", "starting_structure": "a calculated one from the Alexandria database"}, "ground_state": {"method": "r²SCAN", "program": "our DFT code", "energy_above_hull_meV_per_atom": 29, "magnetic_order": "none"}, "notes_on_the_results": {"notes": ["Within 1.5 eV of the Fermi level the density of states, per eV and atom and averaged over about 0.1 eV, is highest (0.49) at −0.50 eV. Within 1.5 eV of the Fermi level it is lowest (0.28) at +0.70 eV."]}, "run_times": {"this_property": ["Our DFT code, r²SCAN single point with density of states, 2 runs (18 atoms, 256 k-points, 1,350-point k-mesh for the density of states): 3.4 to 3.7 min each on 16 vCPUs.", "Of these, the runs added for the analysis of the shells (methods run: r²SCAN) used 59 vCPU-minutes.", "Of these, the runs added for the analysis of the Fermi level (methods run: r²SCAN) used 54 vCPU-minutes.", "A calculation may also rest on runs that weren't added for it."]}}